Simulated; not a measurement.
{"formula": "Mn2FeAl", "space_group": "Imm2", "property": "surface energy and work function", "of": {"face": "(0 0 1)", "terminations": ["MnAl, with MnFe at 1.88 Å beneath it as cut", "MnFe, with MnAl at 1.88 Å beneath it as cut"]}, "method": {"name": "r²SCAN on a slab", "program": "dft", "known_error": "In our r²SCAN tests on four faces of Fe and Ni, work functions were 0.25 to 1.0 eV too low, and Fe's mean surface energy matched measurement; other magnets' are untested."}, "notes": ["The slab was started in the crystal's magnetic order, and no other was tried at the face.", "The surface stress is rough: in our test on one face of a metal, it went from 0.8 to 1.9 N/m with the mesh and the thickness.", "The moments are sizes, for each element's outermost atoms, however deep those lie. Each is within a sphere whose radius is about 0.4 of its atom's shortest bond, so a change in that bond at the face changes the value by that alone.", "The cut breaks 14.7 Fe–Al (2.58 Å), 14.7 Mn–Al (2.73 Å), 14.7 Mn–Fe (2.80 Å) and 14.7 Mn–Mn (2.56 Å) bonds per nm², for the two new faces together.", "The slab's two sides differ, so its energy and stress are their means, and any pair of numbers is in the order of the terminations.", "The slab is bare and stoichiometric. A learned potential (PET-OMat) chose its cut and starting positions, from which r²SCAN relaxed it, with its middle held. A reconstruction may have been missed, and no other thickness was tried.", "The remaining notes are on the crystal's structure and ground state.", "r²SCAN puts the magnetic metals Cr, Fe and Co too low in energy beside many of their compounds, so one that has been made can seem unstable, most of all where that element is among its competing phases.", "r²SCAN can give a metal moments that are too large, or that the real one lacks, and can choose the wrong order.", "r²SCAN's large moments on Mn made several metals' volumes over 5% too large in our tests."], "values": {"mean_surface_energy_J_per_m2": 1.96, "work_function_eV": [4.42, 3.84], "mean_tensile_surface_stress_averaged_over_directions_N_per_m": 0.5, "outer_atoms_move_out_from_slab_middle_A": [{"Al": -0.04, "Mn": 0.03}, {"Fe": -0.09, "Mn": 0.08}], "moment_within_spheres_of_topmost_atoms_μB": [{"Mn": 3.62, "Fe": 2.23}, {"Mn": 3.86, "Fe": 2.81}], "their_moment_within_spheres_in_the_crystal_μB": [{"Mn": 3.18, "Fe": 2.27}, {"Mn": 3.22, "Fe": 2.27}]}, "structure": {"cell": {"a": 3.42, "b": 3.987, "c": 7.6}, "sites": [["Mn", "2a", 0, 0, 0], ["Mn", "2b", 0, 0.5, 0.2493], ["Fe", "2a", 0, 0, 0.5086], ["Al", "2b", 0, 0.5, 0.7543]], "relaxed_in": "r²SCAN", "starting_structure": "a calculated one from the Alexandria database", "slab": {"atoms": 16, "thickness_A": 15.2, "surface_cell": {"a": 3.42, "b": 3.99, "gamma": 90.0}}}, "ground_state": {"method": "r²SCAN", "program": "dft", "energy_above_hull_meV_per_atom": 25, "magnetic_order": "antiferromagnetic"}, "notes_on_the_results": {"notes": ["The remaining notes are on the crystal's structure and ground state.", "The crystal's relaxation began in space group F-43m with 4 atoms in the primitive cell, and didn't keep that symmetry."]}, "run_times": {"this_property": ["The learned potential PET-OMat, first guess at the structure, which DFT may not use (8 atoms): 9 s on 4 vCPUs (AMD EPYC).", "The learned potential PET-OMat, screening and relaxations of candidate slabs, 3 runs (at most 96 atoms): from 37 s (1 face) to 81 s (13 faces) on 16 vCPUs, summing to 2.7 min.", "r²SCAN relaxation in a fixed cell (40 atoms, 28 k-points, spin-polarised, cell with vacuum, 5 steps): 3.4 min on 16 vCPUs (Intel Xeon).", "r²SCAN single point, 2 runs (spin-polarised): 5 s (8 atoms, 2,046 k-points) and 7 s (40 atoms, 66 k-points, cell with vacuum) on one H100 GPU.", "r²SCAN single point (8 atoms, 2,016 k-points, spin-polarised): 42 s on 4 vCPUs (AMD EPYC 9R45).", "r²SCAN relaxation in a fixed cell, 3 runs (spin-polarised, cell with vacuum, 5 steps): from 44 s (16 atoms, 110 k-points) to 80 s (24 atoms, 55 k-points) on 16 vCPUs (AMD EPYC), summing to 2.9 min.", "r²SCAN single point, 4 runs (spin-polarised): from 34 s (8 atoms, 2,128 k-points) to 1.8 min (24 atoms, 112 k-points, cell with vacuum) on 16 vCPUs (AMD EPYC), summing to 4.3 min.", "Together these used 3.6 vCPU-hours and 12 s of an H100.", "These runs were for 4 cuts of its faces together."]}}